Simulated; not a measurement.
{"formula": "La5Se6", "space_group": "C2/m", "property": "electric field gradients and quadrupole couplings", "method": {"name": "r²SCAN+rVV10", "program": "dft", "known_error": "In our tests on 74 crystals, 83 quadrupole couplings of various elements lay typically 10% from the measured ones, and within 25% four times in five, though small ones can be far off."}, "notes": ["The gradients are for atoms at rest. Vzz is the tensor's principal value of largest size. A coupling is the size of eQVzz/h, for the isotope's tabulated quadrupole moment Q (Stone, IAEA, INDC(NDS)-0833, 2021). A site's number counts its element's sites in the structure's order."], "caution": "Some of these results are doubtful; see the notes after them.", "structure": {"cell": {"a": 7.44, "b": 12.847, "c": 7.406, "beta": 109.41}, "sites": [["La", "2a", 0, 0, 0], ["La", "4g", 0, 0.3366, 0], ["La", "4h", 0, 0.1662, 0.5], ["Se", "4i", 0.2503, 0, 0.7452], ["Se", "8j", 0.25, 0.1664, 0.2498]], "relaxed_in": "r²SCAN+rVV10", "starting_structure": "a calculated one from the Alexandria database"}, "values": {"sites": {"La1": {"Vzz_1e21_V_per_m2": -2.46, "asymmetry": 0.05, "Vzz_axis": "towards a neighbouring Se", "isotope": "139La", "quadrupole_coupling_size_MHz": 12.3, "highest_NQR_line_MHz": 2.63}, "La2": {"Vzz_1e21_V_per_m2": 1.63, "asymmetry": 0.03, "Vzz_axis": "towards a neighbouring Se", "isotope": "139La", "quadrupole_coupling_size_MHz": 8.11, "highest_NQR_line_MHz": 1.74}, "La3": {"Vzz_1e21_V_per_m2": 0.37, "asymmetry": 0.04, "Vzz_axis": "at 80° to its shortest bond (to Se)", "isotope": "139La", "quadrupole_coupling_size_MHz": 1.83, "highest_NQR_line_MHz": 0.391}, "Se1": {"Vzz_1e21_V_per_m2": -0.25, "asymmetry": 0.24}, "Se2": {"Vzz_1e21_V_per_m2": -1.01, "asymmetry": 0.03}}}, "ground_state": {"method": "r²SCAN+rVV10", "program": "dft", "energy_above_hull_meV_per_atom": 38, "magnetic_order": "none"}, "notes_on_the_results": {"notes": ["At La3, a coarser mesh of k-points changes the gradient by 7%.", "At Se1 and Se2, a coarser mesh of k-points may change the gradient by up to a quarter, or by 0.04 × 10²¹ V/m² where it is small."]}, "run_times": {"this_property": ["r²SCAN+rVV10 single point with electric field gradients, 2 runs (11 atoms): 20 s (288 k-points) and 31 s (576 k-points) on 16 vCPUs (AMD EPYC)."]}}